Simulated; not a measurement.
{"film": "amorphous WO₃", "guest": "Cs", "charge": "+1", "method": "Plane-wave PAW DFT in our DFT code, at Γ, in fixed periodic cells with one added atom of the guest. Many starts were proposed by a learned potential, and r²SCAN found every structure here, with a cutoff of 330 eV, coarse grids and a held total spin. Energies are single points at those structures, with a free spin and the program's search for lower electronic states, in r²SCAN, r²SCAN+rVV10 and PBEsol at 570 eV, and in HSE06 and DD-PBE0 at 510 eV. (The cutoffs are smooth, and the program's warnings quote their upper ends, 10% higher.) Another method may prefer another site, spin or path than r²SCAN's. DD-PBE0 is PBE0 with 1/ε∞ of exact exchange, here 0.29. A full shell with a wide gap was tested for a magnetic state only in r²SCAN. There is no spin–orbit coupling, and no thermal or zero-point term. A cell's highest filled and lowest empty Kohn–Sham levels are given where they lie at the guest, shifted for its images, which can put them outside the gap.", "cells": "The film is modelled by 6 periodic cells, with no surface, which were chosen from 7 for a low energy and a wide gap. First the learned potential PET-MAD-S 1.6 quenched them from the melt at a median rate of about 70 K/ps, with springs to keep hot anions from pairing. r²SCAN, in an earlier build of our DFT code, then aged each by keeping whichever of over 100 local disturbances lowered it, and r²SCAN+rVV10 relaxed it to zero stress. The cells that are wide enough to use are open ones, with large voids and many terminal O. This record uses 2 of them.", "check_against_measurements": "This film and charge haven't been checked. In the method's main check, which it missed, singly charged ions' barriers in SiO₂ and As₂Se₃ were about a quarter too low. Six looser comparisons were from 56% too low to 31% too high, and four disputed or doubtful measurements were missed by factors of 2 to 9.", "known_errors": "Cells' barriers scatter by a median 21% of their mean. A missed chain leaves a barrier too high, and a missed site too low. Searched twice as hard from another seed, 11 barriers under 2.8 eV moved by a mean of 7% (37% at worst). Higher ones are usually too high: 11 moved by a mean of 12% (39% at worst), mostly downwards. The RPA, at r²SCAN's structures, differed from 113 full shells' barriers by a mean of 4%, and VASP's r²SCAN from 14 barriers by 1%. In cells four times as large, 9 barriers at charge +1 moved by a mean of 1.4%, and 3 other saddles weren't found again. Real films have rarer and deeper traps, and other defects, than a few small cells do.", "film_alone": {"atoms_in_a_cell": {"O": 81, "W": 27}, "density_g_per_cm3": 5.0, "gap_at_Γ_eV": {"r²SCAN": 2.71, "r²SCAN+rVV10": 2.71, "PBEsol": 2.35, "HSE06": 3.7, "DD-PBE0": 4.81}}, "definitions": "A cell's barrier is the highest top on the lowest chain of hops found that takes the guest from its lowest site to a site at least 10 Å away, and counts from the lowest site. The search, in r²SCAN, pulled the guest from the low sites in many directions, ran elastic bands between some of them, converged the saddles that mattered, and relaxed to both sides of each. The other methods were run only at the first site and r²SCAN's one or two highest tops, so they can miss their own highest. It's that atom's own barrier, with no field and no other defect. The charge is the whole cell's, and the barrier has no correction for its images. The film's strain energy is that of its atoms as they stand, with the guest taken away, over the untouched film. Its lasting change compares the last site with the first, each emptied and relaxed. Two of the film's atoms count as bonded up to 0.33 Å over their covalent radii's sum, unless both are Si, Ge, B or P and they share two or more N, O or C neighbours. A bond is listed as broken or made only if their distance also changes by over 0.5 Å, and a metal's contacts with metals, Si or Ge aren't listed.", "this_charge's_mean_energy_over_the_stablest_at_mid-gap_eV": {"r²SCAN": 0.0, "HSE06": 0.0}, "mean_barrier_eV": {"r²SCAN": 0.61, "r²SCAN+rVV10": 0.54, "PBEsol": 0.56, "HSE06": 0.72, "DD-PBE0": 0.71}, "methods_spread_percent_of_r²SCAN's": 30, "methods_agree_on_the_cells'_order": true, "rates": {"about": "log₁₀ of the rate a second of such a move, from each method's mean barrier, with an assumed prefactor of 10¹³ a second, no field, and the film and the charge unchanged. An error of 0.2 eV is 1.5 powers of ten at 400 °C.", "100 °C": {"r²SCAN": 4.8, "r²SCAN+rVV10": 5.7, "PBEsol": 5.4, "HSE06": 3.3, "DD-PBE0": 3.4, "r²SCAN's_slowest_and_fastest_cells": [3.2, 6.4]}, "400 °C": {"r²SCAN": 8.4, "r²SCAN+rVV10": 9.0, "PBEsol": 8.8, "HSE06": 7.6, "DD-PBE0": 7.7, "r²SCAN's_slowest_and_fastest_cells": [7.5, 9.3]}}, "by_cell": {"cell 1": {"search": "126 pulls and 8 bands met 16 sites and 9 converged saddles, in 3,883 force calls, of which the last 3,681 gained little or nothing.", "barrier_eV": {"r²SCAN": 0.73, "r²SCAN+rVV10": 0.71, "PBEsol": 0.72, "HSE06": 0.77, "DD-PBE0": 0.78}, "r²SCAN": {"lowest_site": {"film's_bonds_changed": "none", "neighbours_Å": "O 2.96, O 3.14, O 3.19, O 3.27, O 3.43", "guest's_Bader_charge_e": 0.96, "cell's_moment_μB": 0, "film's_strain_energy_eV": 0.12, "atoms_within_3.6_Å_of_the_guest_xyz": "O -1.81 1.23 1.99; O -1.23 -2.84 -0.57; O 2.73 1.56 0.52; O -3.00 1.05 -0.79; O 0.77 2.03 -2.65"}, "highest_top": {"distance_from_the_lowest_site_Å": 7.2, "film's_bonds_changed_since_then": "none", "neighbours_Å": "O 3.06, O 3.21, O 3.26, O 3.56", "guest's_Bader_charge_e": 0.96, "cell's_moment_μB": 0, "film's_strain_energy_eV": 0.14, "atoms_within_3.6_Å_of_the_guest_xyz": "O 2.13 -1.67 -1.42; O 1.68 1.68 -2.15; O 0.34 3.24 -0.18; O 3.43 0.93 -0.15"}, "hops": [{"top_eV": 0.73, "neighbours_at_the_top_Å": "O 3.06, O 3.21, O 3.26, O 3.56", "next_site_eV": 0.36, "neighbours_there_Å": "O 3.06, O 3.12, O 3.15, O 3.17, O 3.50", "guest_moves_Å": 11.0, "film's_largest_move_Å": 0.1, "lesser_sites_passed": 1}], "film's_bonds_changed_at_the_end": "none", "lasting_change_in_the_film_eV": 0.0}}, "cell 2": {"search": "103 pulls and 5 bands met 21 sites and 8 converged saddles, in 4,326 force calls, of which the last 3,582 gained little or nothing.", "barrier_eV": {"r²SCAN": 0.49, "r²SCAN+rVV10": 0.36, "PBEsol": 0.4, "HSE06": 0.66, "DD-PBE0": 0.64}, "r²SCAN": {"lowest_site": {"film's_bonds_changed": {"broken": {"W–O": 1}}, "neighbours_Å": "O 3.10, O 3.12, O 3.45, O 3.48, O 3.57, O 3.62", "guest's_Bader_charge_e": 0.97, "cell's_moment_μB": 0, "film's_strain_energy_eV": 0.14, "atoms_within_3.6_Å_of_the_guest_xyz": "O 2.65 1.48 0.64; O -0.40 -3.07 0.40; O -3.15 0.14 1.40; O 2.04 -2.46 1.39; O 0.68 3.27 1.25"}, "highest_top": {"distance_from_the_lowest_site_Å": 9.5, "film's_bonds_changed_since_then": {"made": {"W–O": 1}}, "neighbours_Å": "O 2.99, O 3.03, O 3.45, O 3.46, O 3.59", "guest's_Bader_charge_e": 0.96, "cell's_moment_μB": 0, "film's_strain_energy_eV": 0.17, "atoms_within_3.6_Å_of_the_guest_xyz": "O 1.37 1.13 -2.41; O -2.80 -0.53 1.02; O -2.93 -0.86 -1.61; O -1.22 -0.11 3.23; O 1.63 -1.41 -2.88"}, "hops": [{"top_eV": 0.42, "top_is": "a site with next to no barrier beside it", "neighbours_at_the_top_Å": "O 3.11, O 3.19, O 3.32, O 3.33", "next_site_eV": 0.25, "neighbours_there_Å": "O 3.09, O 3.10, O 3.17, O 3.19, O 3.20, O 3.24, O 3.32", "guest_moves_Å": 8.3, "film's_largest_move_Å": 0.2, "lesser_sites_passed": 1}, {"top_eV": 0.42, "neighbours_at_the_top_Å": "O 3.14, O 3.16, O 3.16, O 3.17, O 3.33, O 3.42, O 3.59", "next_site_eV": 0.37, "neighbours_there_Å": "O 3.08, O 3.15, O 3.19, O 3.21, O 3.26", "guest_moves_Å": 0.2, "film's_largest_move_Å": 2.1}, {"top_eV": 0.49, "neighbours_at_the_top_Å": "O 2.99, O 3.03, O 3.45, O 3.46, O 3.59", "next_site_eV": 0.26, "neighbours_there_Å": "O 3.07, O 3.21, O 3.21, O 3.30", "guest_moves_Å": 5.5, "film's_largest_move_Å": 0.8}], "film's_bonds_changed_at_the_end": "none", "lasting_change_in_the_film_eV": 0.0}}}, "run_times": ["further relaxations at one charge, in r²SCAN at the searches' cutoff, in our DFT code, 2 runs (109 atoms): 86 to 99 s each on one H100.", "a stretch of the search for hops, in r²SCAN at the searches' cutoff, in our DFT code, 2 runs (109 atoms): 508 to 531 s each on one H100.", "single points in r²SCAN, with the search for lower states, in our DFT code, 4 runs (108 to 109 atoms): 214 to 962 s each on 8 vCPUs (AMD EPYC 9755).", "single points in r²SCAN, then r²SCAN+rVV10, then PBEsol, with the search for lower states, in our DFT code, 5 runs (109 atoms): 169 to 237 s each on 8 vCPUs (AMD EPYC 9755).", "single points in HSE06, then DD-PBE0, with the search for lower states, in our DFT code, 5 runs (109 atoms): 19 to 33 s each on one H100.", "relaxations of the film with the guest taken out, in r²SCAN at the searches' cutoff, in our DFT code, 2 runs (108 atoms): 291 to 374 s each on 4 vCPUs (AMD EPYC 9755)."]}